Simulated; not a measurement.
{"subject": "Segregation of S in place of Si to the coincidence interface of C54 TiSi2(001) with N-terminated wurtzite AlN(000-1)", "series": ["Guests in place of Si at the coincidence interface of C54 TiSi2(001) with N-terminated wurtzite AlN(000-1), in which the guest changes", "S in place of Si at the interfaces of TiSi2 (C54), in which the other material or the faces that meet changes"], "method": "Plane-wave PAW r²SCAN, at a cutoff of 510 eV, with no spin–orbit coupling, zero-point energy or entropy. The periodic cell has 153 sites and one guest for every 0.79 nm² of the interface, 9.5 Å from its images. Its size is fixed, and its second interface, whose atoms are held, is 15.0 Å away across the TiSi2. The learned potential PET-MAD proposed forms at the interface from 88 starts. r²SCAN relaxed 11 of those forms, mostly the likeliest to be lowest. The perfect crystal, in a cell of 96 sites, was searched likewise. Throughout, the perfect crystal included, the guest replaces one Si atom. It may prefer another sort of site, which isn't compared here. A guest beside a vacancy wasn't tried, and a large one may lie lower there. Nor was it tried on the sites of the AlN or inside that, where it may lie lower. Relaxations ran to 0.015 eV/Å, looser than the program's default, on 6 k-points with a Gaussian smearing of 0.25 eV. Each energy is a single point on 28 k-points, at a smearing of 0.15 eV, with a search for lower electronic states, extrapolated to no smearing. In those the program solves a few k-points and interpolates to the rest, which isn't its default, and the search's trials take a coarser mesh. The other cells' meshes are about as dense. The other methods are such single points on r²SCAN's lowest structures, scaled to their own volume of TiSi2: PBEsol (480 eV, lengths × 0.996) and RPBE (480 eV, lengths × 1.0114). Neighbours are an element's atoms up to 1.25 times as far as its nearest. A segregation energy is a form's energy less that of the guest's lowest form in the perfect crystal, so a negative one means that the interface binds it. Whether the guest would dissolve or precipitate isn't tested.", "known_errors": "In our tests on 6 cases at interfaces, twice the area moved the lowest segregation energy by 0.04 eV on average (8% of the mean size, and at most 0.11 eV), and the change in the work of separation by 0.07 eV on average (8% of the mean size, and at most 0.18 eV). Harder searches on other potentials found a form over 0.05 eV lower, in the bulk or at the interface, in none of 20 random cases, and on the faces in 4 of 20. None of those tests had a compound wire or SiO2. ", "lab_check": "Too few measurements could be compared to pass or fail our segregation energies at interfaces. Against the only one, a loosely measured enthalpy at Al's interface with Al₂O₃, r²SCAN bound the guest too weakly, by 57% of the measured size.", "clean_interface": {"method": "r²SCAN", "surface_cells_of_wire_and_partner": [4, 9], "angle_between_their_shortest_lattice_vectors_deg": 0.1, "wire_strain_percent": 0, "partner_principal_strains_percent": [2.5, 1.9], "wire_thickness_A": 15.0, "partner_thickness_A": 10.2, "wire_atoms_in_a_full_layer": 12, "wire_atoms_added_at_the_interface": -3, "wires_outer_layers": [{"atoms": 9, "spacing_from_the_partners_first_layer_A": 1.87}], "pairs_across_the_interface": {"Si-Al": {"shortest_A": 2.66, "within_2.78_A": {"pairs_per_nm2": 6.4, "mean_A": 2.73}}, "Si-N": {"shortest_A": 1.81, "within_2.18_A": {"pairs_per_nm2": 7.6, "mean_A": 1.86}}, "Ti-Al": {"shortest_A": 2.98, "within_3.37_A": {"pairs_per_nm2": 11.4, "mean_A": 3.1}}, "Ti-N": {"shortest_A": 2.06, "within_2.77_A": {"pairs_per_nm2": 3.8, "mean_A": 2.1}}}, "work_of_separation_J_m2": 3.67, "parted_face": "The faces keep the interface's own arrangement or number of atoms, so they aren't both perfect.", "work_of_adhesion_against_a_perfect_face_J_m2": 3.33, "work_of_parting_one_layer_within_the_wire_J_m2": 2.98, "found_by": "learned potentials' searches over translations and the number of the wire's formula units, with the lowest forms relaxed in r²SCAN. The orientation and termination were chosen, and the interface was kept sharp.", "antisites": "Unlike atoms of the wire have changed places beside the clean interface, so some may lie on the other element's sites. Sites here are named by their atoms in the clean cell. So a guest or vacancy in such an atom's place is really on the other sublattice, and its binding includes that antisite's removal, while the other element in its place restores the crystal's order."}, "in_the_perfect_crystal": [{"form": "in place of Si", "r²SCAN": {"site_without_the_guest": {"neighbours": "5 Si at a mean 2.66 Å and 5 Ti at a mean 2.67 Å", "Voronoi_volume_A3": 13.9}, "guest_to_neighbours_A": {"Ti": [2.47, 2.48, 2.66, 2.66, 2.74], "Si": [2.63, 2.64, 2.71, 2.92, 2.92, 3.22, 3.22, 3.24, 3.25]}, "guest_Voronoi_volume_A3": 14.2, "largest_move_of_the_host_A": 0.13, "guest_Bader_charge_e": -1.15}}], "at_the_interface": [{"form": "in place of Si, 3.2 Å from the plane", "such_places_per_nm2": 1.27, "r²SCAN": {"site_without_the_guest": {"neighbours": "5 Ti at a mean 2.65 Å and 6 Si at a mean 2.79 Å", "Voronoi_volume_A3": 14.2}, "guest_to_neighbours_A": {"Ti": [2.31, 2.34, 2.58, 2.64], "Si": [2.78, 2.81, 2.86, 3.07, 3.13, 3.16, 3.2, 3.21]}, "guest_Voronoi_volume_A3": 14.9, "largest_move_of_the_host_A": 0.85, "guest_Bader_charge_e": -1.2, "segregation_energy_eV": -0.79}}, {"form": "in place of Si, 3.2 Å from the plane", "such_places_per_nm2": 1.27, "r²SCAN": {"site_without_the_guest": {"neighbours": "5 Ti at a mean 2.65 Å and 5 Si at a mean 2.73 Å", "Voronoi_volume_A3": 14.2}, "guest_to_neighbours_A": {"Ti": [2.31, 2.34, 2.59, 2.67], "Si": [2.73, 2.8, 2.85, 3.06, 3.1, 3.16, 3.19, 3.2]}, "guest_Voronoi_volume_A3": 14.8, "largest_move_of_the_host_A": 0.89, "guest_Bader_charge_e": -1.2, "segregation_energy_eV": -0.77}}, {"form": "in place of Si, 3.0 Å from the plane", "such_places_per_nm2": 1.27, "r²SCAN": {"site_without_the_guest": {"neighbours": "5 Si at a mean 2.63 Å and 4 Ti at a mean 2.69 Å", "Voronoi_volume_A3": 15.5}, "guest_to_neighbours_A": {"Si": [2.38, 2.71, 2.77, 2.95], "Ti": [2.55, 2.6, 2.61, 2.66]}, "guest_Voronoi_volume_A3": 16.2, "largest_move_of_the_host_A": 0.36, "guest_Bader_charge_e": -1.21, "segregation_energy_eV": -0.42}}, {"form": "in place of Si, 3.0 Å from the plane", "such_places_per_nm2": 1.27, "r²SCAN": {"site_without_the_guest": {"neighbours": "5 Si at a mean 2.62 Å and 4 Ti at a mean 2.69 Å", "Voronoi_volume_A3": 15.4}, "guest_to_neighbours_A": {"Si": [2.35, 2.77, 2.77], "Ti": [2.58, 2.61, 2.62, 2.66]}, "guest_Voronoi_volume_A3": 16.4, "largest_move_of_the_host_A": 0.44, "guest_Bader_charge_e": -1.23, "segregation_energy_eV": -0.4}}, {"form": "in place of Si, 1.3 Å from the plane", "such_places_per_nm2": 1.27, "r²SCAN": {"site_without_the_guest": {"neighbours": "1 N at a mean 1.86 Å and 3 Si at a mean 2.63 Å", "Voronoi_volume_A3": 15.7}, "guest_off_that_site_A": 0.78, "guest_to_neighbours_A": {"Ti": [2.35, 2.43, 2.45], "Si": [2.38, 2.97], "N": [2.85, 3.18, 3.26], "Al": [2.87]}, "guest_Voronoi_volume_A3": 18.1, "largest_move_of_the_host_A": 0.65, "guest_Bader_charge_e": -1.19, "segregation_energy_eV": -0.32}}, {"form": "in place of Si, 3.1 Å from the plane (the tightest site)", "such_places_per_nm2": 1.27, "r²SCAN": {"site_without_the_guest": {"neighbours": "5 Si at a mean 2.70 Å and 6 Ti at a mean 2.65 Å", "Voronoi_volume_A3": 13.6}, "guest_to_neighbours_A": {"Ti": [2.44, 2.5, 2.62, 2.62, 2.64, 2.66], "Si": [2.65, 2.69, 2.76, 2.94, 2.99, 3.22, 3.29]}, "guest_Voronoi_volume_A3": 13.7, "largest_move_of_the_host_A": 0.17, "guest_Bader_charge_e": -1.25, "segregation_energy_eV": -0.28}}, {"form": "in place of Si, 1.4 Å from the plane (the roomiest site)", "such_places_per_nm2": 1.27, "r²SCAN": {"site_without_the_guest": {"neighbours": "1 N at a mean 1.90 Å, 2 Si at a mean 2.52 Å and 4 Ti at a mean 2.83 Å", "Voronoi_volume_A3": 16.5}, "guest_off_that_site_A": 0.71, "guest_to_neighbours_A": {"Si": [2.32, 2.78], "Ti": [2.41, 2.45, 2.47], "N": [2.81, 3.24, 3.28]}, "guest_Voronoi_volume_A3": 18.0, "largest_move_of_the_host_A": 0.7, "guest_Bader_charge_e": -1.22, "segregation_energy_eV": -0.17}}], "lowest_form": {"segregation_energy_eV": {"r²SCAN": -0.79, "PBEsol": -0.58, "RPBE": -0.7}, "agreement": "The methods agree on the sign. In r²SCAN, PBEsol and RPBE the interface binds the guest. They span 0.21 eV, or 27% of the largest."}, "cohesion": {"method": "The cell is parted between its two materials by 13 Å of vacuum, with a dipole correction, and relaxed. The change in the work of separation is the guest's energy on the faces less that in its lowest form at the interface (Rice and Wang's measure), so a positive one strengthens it and a negative one embrittles it. This is ideal brittle parting, with no plasticity, and it matters only as far as the guest gathers there. r²SCAN relaxed 6 of the potential's forms on the faces. The two materials stay joined at the cell's second interface.", "lab_check": "This sort missed its lab check, of the sign of a guest's effect on adhesion. With the guest in the lowest form that counted on either face, r²SCAN (in some cases r²SCAN+rVV10) had the right sign in 12 of 13 cases where it lowers a measured adhesion, and in 6 of 11 where it raises one (3 of 11 before we found values on oxides' faces unsound, and stopped counting them). With the guest kept on the wire's face those were 9 of 13 and 9 of 11. Most of the measurements are loose, and a bare face can be far more reactive than a real one.", "doubts": ["Some of these results are doubtful; see the notes after them."], "with_the_guest_on_the_face_of_the_wire": {"form": "in place of Si, in the outermost plane of the face of TiSi2", "r²SCAN": {"site_without_the_guest": {"neighbours": "3 Si at a mean 2.68 Å and 3 Ti at a mean 2.58 Å"}, "guest_off_that_site_A": 1.3, "guest_to_neighbours_A": {"Ti": [2.37, 2.37, 2.62], "Si": [3.01, 3.18, 3.55]}, "largest_move_of_the_host_A": 1.22, "guest_Bader_charge_e": -1.09, "change_in_work_function_eV": -0.01, "segregation_energy_eV": -2.36}, "change_in_work_of_separation_eV_per_guest": {"r²SCAN": -1.57, "PBEsol": -1.61, "RPBE": -1.69}, "at_this_coverage": {"r²SCAN": {"J_m2": -0.32, "percent_of_the_clean_work": -8.7}}, "agreement": "The methods agree on the sign. In r²SCAN, PBEsol and RPBE it lowers the work of this parting, which may not be the easiest. They span 0.12 eV, or 7% of the largest."}, "with_the_guest_on_the_face_of_the_other_material": "No form there counted, so there's no value, though that parting may be the easier one.", "notes_on_the_results": {"doubts": ["A form that counts on the faces moves three or more of the host's atoms by over 0.6 Å in this narrow cell, so its energy may depend on the coverage. ", "In r²SCAN, PBEsol and RPBE, on the faces, the cell without the guest is magnetic, and the guest can change its moments.", "The clean TiSi2 parts more easily within itself, so this isn't where the joint would break, and its own atoms may also gain by staying on the other face.", "So its faces are metastable, and the value of a guest that disturbs them is unsure by up to about 1.1 eV."]}}, "structure": {"about": "The lowest form at the interface, relaxed in r²SCAN, in Å, from the guest outwards. The interface is normal to z.", "cell": [[9.515, 0.0, 0.0], [4.715, 8.265, 0.0], [1.303, 1.547, 25.13]], "atoms": "S 0.00 0.00 0.00; Ti 0.92 -0.49 -2.06; Ti -1.11 0.13 2.05; Ti 2.02 1.60 0.19; Ti -0.31 -2.61 0.13; Si -1.50 0.94 -2.14; Si -2.56 -1.15 0.03; Si 1.62 0.24 2.34; Si 2.31 -1.78 0.95; Ti -2.65 1.56 0.12; Si -0.30 3.12 -0.07; Si 0.40 -1.97 2.44; Si -1.50 -1.92 -2.07; Si 0.90 2.28 -2.08; Si 1.01 -3.16 -2.04; Ti 0.70 3.23 2.13; Si 3.29 0.90 -1.98; Ti -2.57 -2.51 2.16; Si -1.97 2.99 2.26; Si 3.26 -1.92 -2.01; Si -3.70 -0.11 2.15; N -1.04 0.27 4.20; Ti -3.85 -0.47 -2.01; Si 0.97 0.91 -4.18; Ti -1.43 -0.50 -4.20; Ti -1.54 3.63 -2.10; Si 4.46 0.31 0.20; Si 1.99 -4.09 0.10; N 2.15 0.25 4.08; Si 0.91 -1.89 -4.21; Al 0.53 -0.62 4.71; Si -2.69 -3.96 0.07; N 0.58 -2.48 4.15; Si -1.50 2.27 -4.23; Al -0.98 2.08 4.65; Si 3.29 3.39 2.18; N 0.61 2.99 4.22; Ti 3.30 3.63 -2.02; Si 4.51 2.84 0.17; Al -2.59 -0.68 4.61; Ti 3.32 -0.49 -4.15; Si -3.80 -3.25 -2.05; Ti -4.87 -2.43 0.12; Si -1.39 -3.25 -4.19; Al 2.19 2.10 4.64; N -2.58 -2.52 4.21; Ti 0.91 3.66 -4.18; N -2.60 3.00 4.03; Si -3.80 0.91 -4.17; Si 3.27 2.24 -4.15; N -4.22 0.23 3.95; Al -1.01 -3.44 4.66; Al 3.74 -0.68 4.58; Si -3.85 -1.86 -4.17; Al 2.15 -3.45 4.65; N 3.76 3.01 3.97; Si 5.59 2.23 -2.05; Si -0.20 -1.18 -6.34; Ti -0.25 1.58 -6.30; Si 2.11 0.16 -6.27; N 0.57 -0.67 6.58; Si -2.66 0.21 -6.31; Si -5.64 -3.06 2.41; N -1.03 2.10 6.56; N -2.63 -0.68 6.54; Al -4.12 -3.46 4.70; Al -1.05 0.26 7.07; Ti 2.15 -2.55 -6.33; N 2.18 2.07 6.54; Si 2.15 3.00 -6.26; Ti -2.62 -2.53 -6.30; Al 5.33 2.07 4.51; Al 2.17 0.25 7.09; Si -0.26 -3.92 -6.34; N -0.99 -3.46 6.55; Si -2.61 3.01 -6.34; N 3.74 -0.68 6.49; N -5.77 -2.54 4.14; Al 0.57 -2.52 7.10; N 2.16 -3.44 6.54; Al 0.57 2.99 7.11; Ti 4.49 1.60 -6.30; Ti 5.67 3.66 -4.18; Al -2.59 -2.52 7.10; Si -6.15 -3.19 -4.18; Si -4.96 -1.15 -6.30; Al -2.63 2.98 7.08; Al -4.19 0.25 7.07; Si -0.27 0.20 -8.42; N -4.17 -3.44 6.58; Al 3.74 2.98 7.12; N 5.31 2.07 6.45; Ti 2.14 1.59 -8.31; Si 2.19 -1.14 -8.46; Si -2.56 -1.14 -8.44; Si -0.24 2.99 -8.41; Ti -0.22 -2.54 -8.56; Si -5.03 -3.93 -6.31; Ti -2.63 1.59 -8.46; N -1.04 0.25 8.96; N 2.16 0.26 8.98; N 0.56 -2.53 8.98; Al -5.76 -2.52 7.08; Al 0.55 -0.67 9.47; N 0.57 2.99 9.03; Si 4.47 0.21 -8.42; Si 2.10 -3.93 -8.52; Si -2.61 -3.94 -8.40; N -2.59 -2.53 9.02; Al -1.04 2.07 9.54; N -2.64 2.98 8.97; N -4.20 0.25 8.96; Al -2.61 -0.68 9.53; Si 4.57 2.99 -8.45; Al 2.14 2.07 9.62; Ti -4.98 -2.53 -8.46; N 3.72 2.99 9.03; Al 3.74 -0.68 9.49; Al -1.01 -3.44 9.61; Al 2.16 -3.45 9.49; Ti 0.95 -0.40 -10.53; Si -1.27 1.02 -10.54; Si 1.01 2.28 -10.41; Si -1.59 -1.80 -10.65; N -5.76 -2.52 8.97; Al -4.18 -3.44 9.59; Si 3.24 0.99 -10.52; Al 5.31 2.07 9.58; Ti -3.81 -0.43 -10.52; Si 3.41 -1.78 -10.66; N 0.54 -0.68 11.33; Si 0.93 -3.17 -10.94; Ti -1.43 -4.60 -10.52; N -1.06 2.06 11.44; Si -3.78 -3.34 -10.55; N -2.61 -0.67 11.43; N 2.12 2.04 11.58; N 3.73 -0.69 11.35; Al -1.00 0.21 11.96; Al 2.15 0.12 11.99; Al 0.66 -2.46 11.98; Si 5.63 2.21 -10.66; Al 0.50 2.97 12.11; N 0.51 4.83 11.56; Al -2.60 -2.47 12.09; Al -2.62 3.01 12.01; Al -4.22 0.20 12.00; N 5.30 2.06 11.48; Al 3.74 2.98 12.15; Ti -6.10 -4.61 -10.58; N 3.70 4.84 11.56; Al -5.86 -2.48 12.00; N 6.86 4.81 11.35"}, "run_times": ["relaxations with the learned potential PET-MAD, which propose the guest's sites, 3 runs (96 to 153 atoms): 54 to 460 s each on 16 vCPUs (AMD EPYC, Intel Xeon).", "r²SCAN relaxation, 22 runs (96 to 153 atoms): 71 to 1,595 s each on 8 vCPUs (AMD EPYC, AMD EPYC 9755, Intel Xeon).", "r²SCAN single point, with a search for lower electronic states, in the DFT code, 2 runs (96 atoms): 318 to 828 s each on 8 vCPUs (AMD EPYC, Intel Xeon).", "PBEsol stresses of the perfect crystal, for its lattice, in the DFT code (6 atoms): 76 s on 16 vCPUs (AMD EPYC).", "PBEsol single point, with a search for lower electronic states, in the DFT code, 2 runs (96 atoms): 182 to 1,038 s each on 8 vCPUs (AMD EPYC, Intel Xeon).", "RPBE stresses of the perfect crystal, for its lattice, in the DFT code (6 atoms): 59 s on 16 vCPUs (AMD EPYC).", "RPBE single point, with a search for lower electronic states, in the DFT code, 2 runs (96 atoms): 148 to 357 s each on 8 vCPUs (AMD EPYC, Intel Xeon).", "r²SCAN single point, with a search for lower electronic states, in the DFT code, 4 runs (153 atoms): 48 to 139 s each on one H100.", "r²SCAN single point, with a search for lower electronic states, in the DFT code, 7 runs (153 atoms): 531 to 1,466 s each on 16 vCPUs (AMD EPYC, Intel Xeon, Intel Xeon Platinum 8488C).", "PBEsol single point, with a search for lower electronic states, in the DFT code (153 atoms): 315 s on 16 vCPUs (AMD EPYC).", "PBEsol single point, with a search for lower electronic states, in the DFT code, 4 runs (153 atoms): 33 to 106 s each on one H100.", "RPBE single point, with a search for lower electronic states, in the DFT code (153 atoms): 316 s on 16 vCPUs (AMD EPYC 9755).", "RPBE single point, with a search for lower electronic states, in the DFT code, 4 runs (153 atoms): 29 to 73 s each on one H100.", "r²SCAN relaxation, 5 runs (153 atoms): 38 to 67 s each on one H100.", "r²SCAN relaxation, 7 runs (153 atoms): 879 to 2,102 s each on 16 vCPUs (AMD EPYC, AMD EPYC 9755, Intel Xeon)."]}